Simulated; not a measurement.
{"about": "The threshold displacement energy is the least kinetic energy that one atom of a crystal has to be given for a defect to be left behind. It decides which ions and electrons damage the crystal in plasma etching, ion implantation and electron microscopy, and it depends strongly on the direction of the kick.", "case": "N, bonded to 4 B, in BN (zinc blende structure), kicked in one direction (random direction 5, along [0.75 0.4 1], 54° from pointing at a bonded neighbour)", "series": ["Displacing N, bonded to 4 B, in BN (zinc blende structure), as the kick's direction (indexed in cubic axes) changes", "Displacing an atom X, bonded to 4 A, in crystals AX of the zinc blende structure, with the kick's direction fixed (random direction 5, along [0.75 0.4 1], 54° from pointing at a bonded neighbour), as the crystal changes"], "method": "Born–Oppenheimer molecular dynamics in r²SCAN, in VASP (plane waves to 400 eV, the PAW files B_GW, N_GW_new, the Γ point alone, no spin, and Gaussian smearing of 0.1 eV), in a cell of 184 atoms at the lattice constants of r²SCAN. One atom of the relaxed crystal is given the kick, and our own velocity Verlet integrator moves the atoms on VASP's forces. Friction on the half of the atoms that lie farthest from the kick stands in for the rest of the crystal. A trajectory ends once every atom is back on a site of its own element, though not necessarily its first one, or once the damage has stopped changing. What is left is then relaxed, and counts as damage if an atom is still out of place and the cell lies over 0.5 eV above the perfect one. The kick is raised in strides of 20%, or more while no atom gets far, and the first stride that leaves damage is halved. Where an atom first went over 1.8 bonds and came back, at under two thirds of the threshold, the kicks 9.5% on either side are tried too.", "limits": "The nuclei are classical and start at rest, with no thermal or zero-point motion, which would blur the threshold. The electrons stay in their lowest state without spin, so excited states and doping play no part. The cell as a whole is neutral, though a vacancy and an interstitial in it can take opposite charges. Damage counts as lasting if it's still there at the end, however small the barrier to its healing, so much of it may not survive at room temperature. A stronger kick doesn't always leave more damage, and a narrow window of damage can be missed between the kicks that were tried, or below them.", "tests_of_the_method": "The cell's size, the friction and the rules for ending a trajectory were tested without DFT, on 180 thresholds in eight classical models of Si, diamond, SiC, GaN, CdTe, quartz and MgO, against longer runs in cells of about 4,000 atoms with no friction, and with the damage relaxed in both. Of the thresholds for any damage, 60% were the same and 86% within 20%, but 8% differed by over a factor of 1.5, and those for a vacancy and an interstitial did about as well. In the same models a search in steps of 9.5% found a lower window of damage in a tenth of the cases, a median 30% lower. The PAW files' errors at short range are from two free atoms' energy in r²SCAN, in VASP at 400 eV, less that with all electrons, in PySCF. Of 24 relaxed vacancy–interstitial pairs that were drawn at random (in Al2O3, AlN, GaAs, Ge, MgO, Si3N4, SiC, SiGe, SiO2), and run for 0.5 ps at about 250 K, 24 lasted. ", "lab_check": "In tetrahedral semiconductors this method passed its check against measurements. It sets r²SCAN's least threshold for a vacancy and an interstitial, over 10 to 16 directions, against one study's least threshold for each atom, as measured by irradiation with electrons: Si in Si, 10.4 against 12.9 eV (−19%, Loferski and Rappaport, Phys. Rev. 111, 432 (1958)); Ge in Ge, 9.52 against 14.5 eV (−34%, Loferski and Rappaport, Phys. Rev. 111, 432 (1958)); C in diamond, 31.1 against 35 eV (−11%, Phys. Rev. B 14, 3690 (1976)); C in SiC (3C), 18 against 21 eV (−14%, Limoge, C. R. Physique 9, 370 (2008)); As in GaAs, 10.4 against 10 eV (+4%, Barry et al., IEEE Trans. Nucl. Sci. 37, 1726 (1990)); P in InP, 10.4 against 8 eV (+30%, Massarani and Bourgoin, Phys. Rev. B 34, 2470 (1986)); Ga in GaN, 23.7 against 19 eV (+25%, IEEE Trans. Nucl. Sci. (2002)). The median error is 19%, against a pass mark of 25%. Of the 13 pairs whose measured values differ by a factor of 1.5 or more, 11 are in the right order, against a mark of 80%, and the error in their log ratios is 32% of those ratios' size, against a mark of 50%. Our rule for an empty site was changed after InP's first results had been seen. That is 7 of the 14 atoms that were planned, and the rest were left out for their cost and their little use in chips. Indium in InP wasn't among them, as its two measurements disagree (3 to 4 eV, and 6.7), but our 10.4 eV is at least 55% over both, and with 6.7 the pairs' order would just miss its mark. Our damage may be among any element and has to last only a picosecond or less, whereas a measurement is put down to one element, and sees only defects that last far longer.", "crystal_in_r²SCAN": {"name": "BN (zinc blende structure)", "axes_in_which_directions_are_indexed_Å": {"a": [3.609, 0.0, 0.0], "b": [0.0, 3.609, 0.0], "c": [0.0, 0.0, 3.609]}, "volume_per_atom_Å³": 5.88, "masses_Da": {"B": 10.81, "N": 14.01}, "shortest_distance_between_the_supercell's_images_Å": 11.1, "the_struck_atom's_bonds_Å": {"B": [1.56, 1.56, 1.56, 1.56]}, "the_struck_atom's_Bader_charge": -2.19, "mean_Bader_charges": {"B": 2.19, "N": -2.19}}, "direction": {"name": "random direction 5, along [0.75 0.4 1], 54° from pointing at a bonded neighbour", "unit_vector": [0.57, 0.306, 0.762], "atoms_near_its_line": [{"element": "B", "ahead_Å": 0.1, "aside_Å": 1.56}, {"element": "B", "ahead_Å": 0.45, "aside_Å": 1.5}, {"element": "B", "ahead_Å": 0.93, "aside_Å": 1.26}, {"element": "N", "ahead_Å": 2.4, "aside_Å": 0.86}, {"element": "B", "ahead_Å": 2.85, "aside_Å": 0.9}, {"element": "N", "ahead_Å": 4.33, "aside_Å": 0.87}, {"element": "B", "ahead_Å": 4.44, "aside_Å": 1.52}]}, "threshold_displacement_energy_in_r²SCAN": {"for_any_lasting_damage": {"eV": 31.1, "between_eV": [29.7, 32.6]}, "for_a_vacancy_and_an_interstitial": {"eV": 31.1, "between_eV": [29.7, 32.6]}, "about": "Each is the middle of the two kicks that it lies between. The second needs an empty site: one that is left over when as many sites as possible are each given an atom of their own, within 0.8 of their shortest bond, or 0.65 for an atom of another element that has a nearer site. The second is usually sought up to three times the first, or 153 eV. The first also counts switched bonds and swapped atoms, if they cost over 0.5 eV. Either counts damage among any of the crystal's elements, and not only the struck one."}, "kicks_tried_in_r²SCAN": [{"kick_eV": 11.9, "outcome": "no damage: the crystal healed", "farthest_move_of_the_struck_atom_Å": 0.99, "most_kinetic_energy_of_another_atom_eV": 0.8, "fs": 44, "steps": 31, "drift_in_energy_as_percent_of_the_kick": 0.2}, {"kick_eV": 17.2, "outcome": "no damage: the crystal healed", "farthest_move_of_the_struck_atom_Å": 1.25, "most_kinetic_energy_of_another_atom_eV": 1.4, "fs": 45, "steps": 36, "drift_in_energy_as_percent_of_the_kick": -0.4}, {"kick_eV": 20.6, "outcome": "no damage: the crystal healed", "farthest_move_of_the_struck_atom_Å": 1.42, "most_kinetic_energy_of_another_atom_eV": 1.7, "fs": 48, "steps": 40, "drift_in_energy_as_percent_of_the_kick": -0.3}, {"kick_eV": 24.8, "outcome": "no damage: the crystal healed", "farthest_move_of_the_struck_atom_Å": 2.44, "most_kinetic_energy_of_another_atom_eV": 1.9, "fs": 137, "steps": 66, "drift_in_energy_as_percent_of_the_kick": -0.7}, {"kick_eV": 29.7, "outcome": "no damage: the crystal healed", "farthest_move_of_the_struck_atom_Å": 2.63, "most_kinetic_energy_of_another_atom_eV": 3.0, "fs": 162, "steps": 88, "drift_in_energy_as_percent_of_the_kick": -0.3}, {"kick_eV": 32.6, "outcome": "damage (empty sites: 1 N; atoms between sites or sharing one: 2 N)", "farthest_move_of_the_struck_atom_Å": 2.77, "most_kinetic_energy_of_another_atom_eV": 4.0, "stored_energy_eV": 14.64, "fs": 155, "steps": 89, "drift_in_energy_as_percent_of_the_kick": -0.2}, {"kick_eV": 35.7, "outcome": "damage (empty sites: 1 N; atoms between sites or sharing one: 2 N)", "farthest_move_of_the_struck_atom_Å": 3.0, "most_kinetic_energy_of_another_atom_eV": 4.8, "stored_energy_eV": 14.64, "fs": 186, "steps": 111, "drift_in_energy_as_percent_of_the_kick": 0.0}], "course_of_the_weakest_damaging_kick_in_r²SCAN": {"kick_eV": 32.6, "columns": ["fs", "the struck atom's distance from its site, Å", "its kinetic energy, eV", "the cell's potential energy, eV"], "rows": [[2.66, 0.55, 28.08, 4.5], [3.74, 0.76, 24.73, 7.71], [5.46, 1.05, 19.3, 12.66], [8.05, 1.43, 12.25, 18.73], [12.15, 1.88, 6.6, 21.36], [17.72, 2.32, 3.37, 20.9], [27.35, 2.73, 0.67, 25.66], [38.51, 2.71, 0.29, 25.31], [58.91, 2.09, 0.45, 22.56], [86.69, 1.92, 0.08, 23.02], [130.15, 2.34, 0.08, 20.95]], "highest_potential_energy": {"eV": 26.56, "as_percent_of_the_kick": 81, "fs": 31.6, "the_struck_atom's_distance_from_its_site_Å": 2.77}, "most_kinetic_energy_of_another_atom": {"element": "N", "eV": 3.96, "fs": 15.3}, "closest_approaches_Å": {"B–B": 2.1, "B–N": 1.17, "N–N": 1.23}, "error_of_the_PAW_files_for_two_free_atoms_that_close_as_percent_of_the_kick": {"B–N": -0.1, "N–N": 0.2}}, "what_it_leaves_in_r²SCAN": {"kick_eV": 32.6, "the_struck_atom_ends": "sharing a site of N with an atom of N, 2.2 Å from its start", "empty_sites": [{"element": "N", "from_the_struck_atom's_site_Å": 0.0}], "atoms_out_of_place": 2, "those_atoms": [{"atom": "the struck N (number 1)", "moved_Å": 2.21, "nearest_site": "N", "from_that_site_Å": 0.58, "from_the_nearest_empty_site_or_its_periodic_image_Å": 2.21, "shares_that_site_with_number": 53, "neighbours_Å": [["N", 1.31], ["B", 1.46], ["B", 1.47], ["B", 1.69]]}, {"atom": "another N (number 53)", "moved_Å": 0.76, "nearest_site": "N", "from_that_site_Å": 0.76, "from_the_nearest_empty_site_or_its_periodic_image_Å": 2.92, "shares_that_site_with_number": 1, "neighbours_Å": [["N", 1.31], ["B", 1.33], ["B", 1.35]]}], "atoms_that_took_a_like_atom's_site": 0, "stored_energy_eV": 14.64, "stored_as_percent_of_the_kick": 45}, "energies_by_method": {"about": "Single points in VASP, without spin, on the r²SCAN structures from the kick of 32.6 eV, each less the perfect cell's energy in the same method. They show how far the methods agree on the energies behind the threshold, and aren't thresholds themselves.", "potential_energy_of_its_highest_frame": {"r²SCAN": {"eV": 26.56}, "PBEsol": {"eV": 25.2, "percent_over_r²SCAN": -5.1}, "RPBE": {"eV": 25.77, "percent_over_r²SCAN": -3.0}, "HSE06": {"eV": 26.58, "percent_over_r²SCAN": 0.1}, "with_other_settings": {"r²SCAN on four k-points": {"eV": 26.56, "percent_over_r²SCAN": 0.0}}, "the_methods_agree_on_its_sign": true}, "energy_stored_in_the_relaxed_damage": {"r²SCAN": {"eV": 14.64}, "PBEsol": {"eV": 13.97, "percent_over_r²SCAN": -4.6}, "RPBE": {"eV": 14.39, "percent_over_r²SCAN": -1.7}, "HSE06": {"eV": 14.52, "percent_over_r²SCAN": -0.8}, "with_other_settings": {"r²SCAN on four k-points": {"eV": 14.65, "percent_over_r²SCAN": 0.0}}, "the_methods_agree_on_its_sign": true}, "spin": "In r²SCAN, a start from parallel moments on the atoms around the damage finds no lower state with spin."}, "projectiles_from_r²SCAN's_threshold_for_any_damage": {"about": "The least energy with which each could hand a free atom of this element 31.1 eV, in one head-on collision. These aren't a real ion's thresholds: it loses energy on its way in and pushes on several atoms at once, but in a compound can hand on more by way of another element's atom.", "ions_eV": {"H": 124.0, "He": 45.0, "B": 31.6, "F": 31.8, "Ar": 40.5, "As": 58.6, "Xe": 89.3}, "electron_keV": 170.0}, "repeats": [{"method": "PBEsol in place of r²SCAN, at its own lattice constants", "about": "Its search began at the main one's two deciding kicks, and has the same steps of 9.5%, so a smaller change may not show. Even two runs of one kick with the same settings can end differently, as tiny differences grow, so a change needn't come from what was altered.", "threshold_for_any_lasting_damage_eV": 28.4, "percent_over_the_main_one": -9, "kicks_that_left_no_damage_eV": [24.8, 27.1], "kicks_that_left_damage_eV": [29.7, 32.6]}], "structures": {"about": "Lengths are in Å, positions are Cartesian, and atoms are counted from 0.", "primitive_cell": {"symbols": ["B", "N"], "cell": [[0.0, 1.8044, 1.8044], [1.8044, 0.0, 1.8044], [1.8044, 1.8044, 0.0]], "positions": [[0.0, 0.0, 0.0], [0.9022, 0.9022, 0.9022]]}, "struck_atom_of_the_primitive_cell": 1, "supercell_in_primitive_vectors": [[5, -2, -3], [3, 3, -2], [4, -2, 2]], "struck_atom_of_the_supercell": {"number": 1, "starts_at": [0.902, 0.902, 0.902]}, "supercell_after_the_kick_of_32.6_eV": {"symbols": ["B", "N", "B", "N", "B", "N", "B", "N", "B", "N", "B", "N", "B", "N", "B", "N", "B", "N", "B", "N", "B", "N", "B", "N", "B", "N", "B", "N", "B", "N", "B", "N", "B", "N", "B", "N", "B", "N", "B", "N", "B", "N", "B", "N", "B", "N", "B", "N", "B", "N", "B", "N", "B", "N", "B", "N", "B", "N", "B", "N", "B", "N", "B", "N", "B", "N", "B", "N", "B", "N", "B", "N", "B", "N", "B", "N", "B", "N", "B", "N", "B", "N", "B", "N", "B", "N", "B", "N", "B", "N", "B", "N", "B", "N", "B", "N", "B", "N", "B", "N", "B", "N", "B", "N", "B", "N", "B", "N", "B", "N", "B", "N", "B", "N", "B", "N", "B", "N", "B", "N", "B", "N", "B", "N", "B", "N", "B", "N", "B", "N", "B", "N", "B", "N", "B", "N", "B", "N", "B", "N", "B", "N", "B", "N", "B", "N", "B", "N", "B", "N", "B", "N", "B", "N", "B", "N", "B", "N", "B", "N", "B", "N", "B", "N", "B", "N", "B", "N", "B", "N", "B", "N", "B", "N", "B", "N", "B", "N", "B", "N", "B", "N", "B", "N"], "cell": [[-9.0221, 3.6089, 5.4133], [1.8044, 1.8044, 10.8266], [0.0, 10.8266, 3.6089]], "positions": [[-0.02, 0.04, -0.02], [2.43, 1.33, 2.44], [-0.06, 1.88, 1.79], [0.81, 2.81, 2.68], [-0.02, 5.43, 1.8], [0.9, 6.32, 2.71], [-1.8, 1.82, 3.61], [-0.91, 2.72, 4.51], [-0.05, 3.66, 3.6], [0.89, 4.53, 4.51], [0.01, 1.8, 5.4], [0.9, 2.71, 6.31], [-3.62, 3.61, 3.62], [-2.72, 4.51, 4.52], [-1.83, 5.43, 3.61], [-0.91, 6.32, 4.51], [0.0, 7.22, 3.61], [0.9, 8.12, 4.51], [-1.81, 3.61, 5.42], [-0.91, 4.51, 6.32], [-0.01, 5.42, 5.42], [0.9, 6.32, 6.32], [0.0, 3.61, 7.21], [0.89, 4.51, 8.11], [-5.43, 3.61, 5.43], [-4.55, 4.52, 6.34], [-3.63, 5.41, 5.43], [-2.72, 6.31, 6.32], [-1.81, 7.22, 5.42], [-0.91, 8.11, 6.32], [0.0, 9.02, 5.42], [0.89, 9.88, 6.33], [-3.62, 3.58, 7.25], [-2.71, 4.5, 8.12], [-1.82, 5.41, 7.22], [-0.91, 6.31, 8.12], [0.0, 7.21, 7.22], [0.9, 8.1, 8.13], [-1.81, 3.6, 9.03], [-0.91, 4.51, 9.92], [-0.01, 5.41, 9.02], [0.89, 6.32, 9.92], [-0.01, 3.62, 10.82], [0.88, 4.53, 11.71], [-7.25, 5.48, 5.35], [-6.35, 6.42, 6.23], [-5.42, 7.26, 5.37], [-4.51, 8.13, 6.31], [-3.6, 9.03, 5.42], [-2.69, 9.93, 6.32], [-1.79, 10.83, 5.41], [-0.87, 11.74, 6.29], [-7.01, 3.37, 7.41], [-6.08, 3.81, 8.28], [-5.48, 5.55, 7.12], [-4.53, 6.33, 8.11], [-3.61, 7.22, 7.22], [-2.71, 8.12, 8.12], [-1.8, 9.02, 7.22], [-0.89, 9.93, 8.11], [0.02, 10.83, 7.2], [0.93, 11.73, 8.08], [-5.22, 3.39, 9.21], [-4.47, 4.48, 9.97], [-3.63, 5.39, 9.01], [-2.72, 6.31, 9.92], [-1.81, 7.21, 9.02], [-0.9, 8.12, 9.92], [0.0, 9.02, 9.02], [0.91, 9.92, 9.92], [-3.57, 3.6, 10.86], [-2.69, 4.51, 11.75], [-1.81, 5.41, 10.82], [-0.92, 6.32, 11.73], [-0.01, 7.22, 10.82], [0.89, 8.13, 11.73], [-1.79, 3.61, 12.64], [-0.9, 4.52, 13.54], [-0.02, 5.44, 12.63], [0.87, 6.35, 13.53], [-7.25, 7.28, 7.19], [-6.33, 8.13, 8.11], [-5.41, 9.03, 7.22], [-4.5, 9.92, 8.12], [-3.6, 10.83, 7.22], [-2.69, 11.73, 8.12], [-7.32, 5.55, 8.98], [-6.33, 6.33, 9.91], [-5.42, 7.23, 9.02], [-4.51, 8.12, 9.92], [-3.6, 9.02, 9.02], [-2.69, 9.91, 9.92], [-1.79, 10.82, 9.02], [-0.89, 11.73, 9.91], [-5.42, 5.4, 10.82], [-4.52, 6.31, 11.72], [-3.61, 7.21, 10.82], [-2.71, 8.12, 11.73], [-1.8, 9.01, 10.82], [-0.89, 9.91, 11.73], [0.01, 10.82, 10.82], [0.91, 11.73, 11.73], [-3.61, 5.41, 12.64], [-2.72, 6.32, 13.54], [-1.81, 7.22, 12.63], [-0.91, 8.13, 13.54], [0.0, 9.02, 12.63], [0.91, 9.93, 13.54], [-7.21, 10.83, 7.22], [-6.31, 11.72, 8.11], [-5.41, 12.63, 7.22], [-4.51, 13.54, 8.13], [-7.22, 9.03, 9.02], [-6.31, 9.92, 9.92], [-5.41, 10.82, 9.02], [-4.49, 11.7, 9.92], [-3.6, 12.63, 9.02], [-2.71, 13.53, 9.93], [-7.22, 7.23, 10.82], [-6.32, 8.12, 11.73], [-5.41, 9.02, 10.83], [-4.5, 9.92, 11.73], [-3.58, 10.8, 10.83], [-2.65, 11.68, 11.73], [-1.79, 12.62, 10.82], [-0.9, 13.53, 11.73], [-7.21, 5.41, 12.62], [-6.32, 6.32, 13.53], [-5.42, 7.22, 12.63], [-4.51, 8.12, 13.53], [-3.6, 9.02, 12.63], [-2.69, 9.91, 13.54], [-1.77, 10.8, 12.63], [-0.88, 11.72, 13.54], [0.0, 12.63, 12.63], [0.9, 13.55, 13.53], [-5.42, 5.42, 14.44], [-4.55, 6.33, 15.36], [-3.61, 7.23, 14.44], [-2.71, 8.13, 15.34], [-1.8, 9.02, 14.44], [-0.89, 9.93, 15.34], [0.01, 10.83, 14.44], [0.93, 11.76, 15.34], [-7.22, 12.62, 9.02], [-6.3, 13.48, 9.89], [-7.21, 10.83, 10.83], [-6.3, 11.71, 11.74], [-5.36, 12.58, 10.84], [-4.37, 13.39, 11.77], [-7.22, 9.02, 12.63], [-6.32, 9.92, 13.53], [-5.4, 10.82, 12.64], [-4.48, 11.69, 13.55], [-3.53, 12.55, 12.65], [-2.67, 13.51, 13.55], [-7.23, 7.23, 14.42], [-6.34, 8.14, 15.32], [-5.41, 9.03, 14.42], [-4.51, 9.94, 15.32], [-3.59, 10.82, 14.44], [-2.69, 11.73, 15.35], [-1.79, 12.63, 14.45], [-0.89, 13.54, 15.34], [-7.2, 12.59, 12.68], [-6.27, 13.4, 13.66], [-7.22, 10.81, 14.45], [-6.31, 11.69, 15.38], [-5.39, 12.56, 14.51], [-4.49, 13.52, 15.37], [-7.24, 9.04, 16.23], [-6.34, 9.95, 17.14], [-5.42, 10.82, 16.25], [-4.51, 11.73, 17.15], [-3.59, 12.63, 16.25], [-2.69, 13.53, 17.15], [-7.18, 14.41, 14.43], [-6.31, 15.33, 15.34], [-7.22, 12.63, 16.25], [-6.31, 13.54, 17.15], [-5.41, 14.43, 16.25], [-4.51, 15.34, 17.15], [-7.22, 14.44, 18.05], [-6.31, 15.36, 18.96]]}}, "run_times": ["r²SCAN relaxation of the crystal's own cell in VASP (2 atoms): 31 s on 16 vCPUs (AMD EPYC).", "r²SCAN relaxation in VASP (184 atoms): 177 s on 32 vCPUs (Intel Xeon).", "a leg of a r²SCAN trajectory in VASP, 7 runs (184 atoms): 748 to 3,082 s each on 32 vCPUs (AMD EPYC, Intel Xeon).", "r²SCAN relaxation after a trajectory, in VASP, 2 runs (184 atoms): 351 to 416 s each on 32 vCPUs (AMD EPYC, Intel Xeon).", "single points in VASP (r²SCAN, PBEsol, RPBE), 3 runs (184 atoms): 93 to 119 s each on 32 vCPUs (AMD EPYC, Intel Xeon).", "single point in VASP (r²SCAN), 4 runs (184 atoms): 125 to 240 s each on 32 vCPUs (AMD EPYC, Intel Xeon).", "single points in VASP (r²SCAN, HSE06), 3 runs (184 atoms): 375 to 481 s each on 32 vCPUs (AMD EPYC).", "r²SCAN single point in VASP, with Bader's charges by critic2 (184 atoms): 85 s on 32 vCPUs (AMD EPYC).", "PBEsol relaxation of the crystal's own cell in VASP (2 atoms): 15 s on 16 vCPUs (Intel Xeon).", "PBEsol relaxation in VASP (184 atoms): 110 s on 32 vCPUs (AMD EPYC).", "a leg of a PBEsol trajectory in VASP, 4 runs (184 atoms): 541 to 1,124 s each on 32 vCPUs (AMD EPYC, Intel Xeon).", "PBEsol relaxation after a trajectory, in VASP, 2 runs (184 atoms): 144 to 226 s each on 32 vCPUs (AMD EPYC)."]}